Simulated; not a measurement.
{"formula": "PtHg2", "space_group": "P4/mmm", "property": "relaxed structure and ground state", "method": {"name": "vdW-DF-cx", "program": "VASP 6.6.1", "in_general": "The crystal is relaxed with density functional theory in VASP, a plane-wave PAW code, using vdW-DF-cx, a nonlocal van der Waals functional, with spin. DFT starts from a learned potential's guess (PET-MAD or PET-OMat) where that lies near the starting structure, and from the starting structure too where the guess goes far. A few collinear magnetic orders are tried wherever a moment survives, and the relaxation keeps the starting symmetry unless such an order lowers it. All this is at 0 K, for perfectly ordered crystals, without zero-point energy, spin–orbit coupling or a Hubbard U. VASP gives the energies, forces and stresses, and our own optimiser moves the atoms and the cell, with the stress corrected for the finite cutoff."}, "values": {"volume_Å3_per_atom": 21.98, "density_g_per_cm3": 15.02, "formation_energy_eV_per_atom": -0.05, "band_gap_eV": 0.0, "magnetic_order": "none"}, "structure": {"cell": {"a": 4.733, "c": 2.944}, "sites": [["Pt", "1a", 0, 0, 0], ["Hg", "2e", 0, 0.5, 0.5]], "relaxed_in": "vdW-DF-cx", "starting_structure": "a measured one from the Crystallography Open Database", "before_relaxation": {"space_group": "P4/mmm", "cell": {"a": 4.687, "c": 2.913}, "sites": [["Pt", "1a", 0, 0, 0], ["Hg", "2e", 0, 0.5, 0.5]]}}, "measured": ["Measured at an unlisted temperature: a = 4.687 Å and c = 2.913 Å (Monatshefte für Chemie 84, 211, 1953; COD 1523216). The relaxed volume is 3.1% larger."], "notes_on_the_results": {"notes": ["Relaxed PtHg₂: space group P4/mmm, 3 atoms in the primitive cell, 21.98 Å³ per atom, 15.02 g/cm³", "Neighbours: Pt has 8 Hg at 2.79 Å and 2 Pt at 2.94 Å. Hg has 4 Pt at 2.79 Å and 6 Hg (2 at 2.94 and 4 at 3.35 Å).", "Formation energy: −0.050 eV per atom, from fcc Pt (space group Fm-3m) and β-Hg (space group I4/mmm; vdW-DF-cx puts this form 13 meV per atom lower than α-Hg).", "Magnetism: no moments. No lower state came from starting with parallel spins.", "Band gap (vdW-DF-cx): none, so it is a metal. The density of states at the Fermi level, averaged over about 0.1 eV, is 0.32 per eV per atom."]}, "run_times": {"this_calculation": ["VASP, vdW-DF-cx single point, 3 runs (3 atoms, light settings): from 19 s (350 k-points) to 37 s (350 k-points, spin-polarised) on 16 vCPUs, summing to 80 s.", "The learned potential PET-OMat, finite-difference Hessian to precondition DFT's relaxation, 2 runs (3 atoms): 9 s each on 4 vCPUs (Intel Xeon).", "VASP, vdW-DF-cx relaxation, 2 runs (3 atoms, 3 steps): 48 s (300 k-points) and 2.4 min (1,664 k-points) on 16 vCPUs (AMD EPYC).", "VASP, vdW-DF-cx single point with band energies (3 atoms, 648 k-points, bands at 165 k-points): 58 s on 16 vCPUs (AMD EPYC).", "Together these used 89 vCPU-minutes."]}}